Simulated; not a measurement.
{"formula": "BaVMoO6", "space_group": "C2", "property": "electronic permittivity and Born charges", "method": {"name": "HSE06 perturbation theory, with the ions held, on the structure from r²SCAN+U (U = 1 eV on V and 2.7 eV on Mo), in its magnetic order", "program": "dft", "known_error": "In our tests of HSE06 on 15 magnetic insulators, beside four in which it gave no value or didn't finish, the electronic permittivity was typically 6% from the measured one, and no crystal's mean error was much over 10%, except in two compounds of Eu, whose values were 20 and 51% too high."}, "notes": ["The indices and the reflectance, at normal incidence, hold well below the gap and above the vibrations, and the polarisability is by Clausius and Mossotti's relation. A single permittivity is a mean over directions, and the single index and the reflectance follow from the mean electronic permittivity. The principal indices are listed lowest first, and the birefringence is their spread.", "Tensors have x along a and y in the plane of a and b, and a Born tensor is that of the atom at its site's listed position, with a row for each direction of the field. An element's sites are numbered in the structure's order.", "The remaining notes are on the crystal's structure and ground state.", "r²SCAN+U can choose the wrong magnetic order, or give one to a crystal that really has none.", "A U can give moments to a compound with one d electron that really has none, as it does the metal SrVO₃, and VO₂, whose ions really pair."], "caution": "Some of these results are doubtful; see the notes after them.", "structure": {"cell": {"a": 5.072, "b": 9.17, "c": 5.65, "beta": 92.17}, "sites": [["Ba", "2a", 0, 0, 0], ["V", "2b", 0, 0.3418, 0.5], ["Mo", "2b", 0, 0.6654, 0.5], ["O", "4c", 0.109, 0.5036, 0.3135], ["O", "4c", 0.2091, 0.2042, 0.2986], ["O", "4c", 0.2083, 0.7986, 0.3056]], "relaxed_in": "r²SCAN+U (U = 1 eV on V and 2.7 eV on Mo)", "starting_structure": "a calculated one from the Alexandria database"}, "values": {"electronic_permittivity": 4.39, "refractive_index": 2.1, "principal_refractive_indices": [1.811, 2.223, 2.224], "birefringence": 0.413, "reflectance_below_the_gap": 0.125, "electronic_polarisability_Å3_per_formula_unit": 16.6, "electronic_permittivity_tensor": [[4.91, 0, 0.24], [0, 4.94, 0], [0.24, 0, 3.31]], "born_charges_e": [{"site": "Ba", "mean": 2.97, "tensor": [[2.64, 0, 0.21], [0, 2.58, 0], [0.01, 0, 3.69]]}, {"site": "V", "mean": 4.98, "tensor": [[6.63, 0, 1.34], [0, 6.23, 0], [0.55, 0, 2.07]]}, {"site": "Mo", "mean": 6.54, "tensor": [[7.34, 0, -0.22], [0, 8.18, 0], [0.35, 0, 4.09]]}, {"site": "O1", "mean": -2.43, "tensor": [[-1.47, -0.01, 0.68], [0.28, -4.25, -0.44], [0.59, -0.32, -1.57]]}, {"site": "O2", "mean": -2.26, "tensor": [[-3.13, 0.82, -0.92], [0.95, -1.9, -0.21], [-0.74, -0.26, -1.75]]}, {"site": "O3", "mean": -2.55, "tensor": [[-3.7, -1.41, -0.42], [-1.48, -2.34, 0.45], [-0.3, 0.46, -1.61]]}]}, "ground_state": {"method": "r²SCAN+U", "program": "dft", "energy_above_hull_meV_per_atom": 91, "magnetic_order": "ferromagnetic", "kind_of_order_is_decided_in_this_method": false}, "notes_on_the_results": {"notes": ["Where the gap without exact exchange is narrow or closed, as it is here, HSE06's electronic permittivity can be far off.", "The structure's stability wasn't tested in HSE06. In r²SCAN+U a vibration at Γ is imaginary, at 92i cm⁻¹.", "The remaining notes are on the crystal's structure and ground state.", "The magnetic order is undecided, since the lowest states are too close to rank with confidence.", "The gap depends on the order: in r²SCAN+U and on the same k-points, another state, with opposed spins and no net moment, has a gap that is 0.07 eV wider."]}, "run_times": {"this_property": ["HSE06 single point (9 atoms, 60 k-points, spin-polarised): 3.4 min on 16 vCPUs (Intel Xeon).", "HSE06 DFPT permittivity and Born charges with their ground state (9 atoms, 60 k-points, further k-points of its own for the field's response, spin-polarised): 3.1 min on 32 vCPUs (Intel Xeon).", "Together these used 2.6 vCPU-hours."]}}